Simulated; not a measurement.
{"property": "XPS core-level shifts at a defect", "host": "β-Si₃N₄", "formula": "Si3N4", "space_group": "P6_3/m", "defect": "As on a site of Si", "symbol": "As_Si(+1)", "charge": 1, "series": ["Core-level shifts of the host's atoms around a guest on a site of Si in β-Si₃N₄"], "method": "Every value is calculated by DFT, and not measured, in the plane-wave PAW program VASP 6.6.1. The cell has 168 sites, on a lattice from r²SCAN in our DFT code, with one mean-value k-point, a cutoff of 410 eV and the PAW files As_GW, N and Si_GW. The start is the lowest state of this charge in an earlier search of many sites, shapes and spins, in r²SCAN and HSE06. Its relaxation is in the meta-GGA r²SCAN, as a closed shell. That state's bonds, charges and core levels are used to choose at most three atoms, within 5.5 Å of the defect. On that structure, r²SCAN, the screened hybrid HSE06 and the GGA PBEsol give each one's binding energy as the difference of two total energies (ΔSCF), without and with a whole core hole. Its electron leaves the cell, the valence electrons relax, and the atoms and the other core electrons are held. The hole has no spin, and there is no spin–orbit coupling. Such an energy holds a constant of the PAW file, so only its shift is given, from a reference in the same supercell. Our own code aligns each cell with the perfect one by its far atoms' core levels, and takes out the potential of a charged defect's images, as Kumagai and Oba's point charges (Phys. Rev. B 89, 195205) in the crystal's calculated static permittivity. Bader charges are from critic2, with the smooth valence density summed in the whole density's basins, so they can differ from all-electron ones. The warm-ups start from neutral atoms' density, which in a charged cell draws a harmless warning from VASP's mixer (BRMIX).", "definitions": "A positive shift is to a higher binding energy. It's that between two peaks of one sample, with one Fermi level, in the limit of few defects. A defect that moves the Fermi level also moves all the peaks together, which isn't counted. A charged defect's own potential is counted, with no screening by free carriers or by a nearby defect of the other sign. The initial-state part is from the Kohn–Sham core level in the ground state, and the screening part is the rest, which is negative where the electrons screen the hole better than at the reference. The final state is the one that an SCF with a closed shell reached, and there are no satellites, widths or intensities. Few atoms lie beside a dilute defect, so a shift doesn't show that its peak could be seen. A small v is a vacancy.", "lab_check": "This method missed its lab check, whose mark was a mean miss of 25%. On 36 shifts of a host's atom with one or two known bonds changed, r²SCAN's mean miss was 0.63 eV, or 56% of the measured shifts' mean size (59% in HSE06 and 52% in PBEsol). Of the 34 that were measured at 0.3 eV or more, it gave 33 the right sign and 1 almost no shift, but it gave the smaller shift of Si–H in silicon the wrong sign. All are lines of O, C, Si, Ge or As, so no metal's line was checked, and none was measured at a lone defect in a bulk crystal. They are of the same bond at a surface, at an interface or in a film, where its strain, screening and charge differ. Our shift was too large in 13 of the 14 where our defect was charged (mostly O–H), and too small in 15 of the 22 where it was neutral. On 6 shifts between two forms of a guest, mostly in heavily doped or implanted samples, r²SCAN's mean miss was 2.55 eV (89%), with every sign right. Most of that miss is from two shifts in SiO₂ between forms of opposite charge, which it made about 2.5 times too large.", "known_error": "In our tests in r²SCAN, a cell about twice as large moved 35 shifts at 16 charged defects by a mean 0.02 eV (1.5% of their mean size) and at most 0.08, and 12 shifts at 6 neutral ones by a mean 0.04 eV (6%) and at most 0.15, at a deep defect in silicon. A cutoff of 600 eV with harder PAW files for the light elements moved 20 shifts by a mean 0.01 eV (0.7%). Like atoms' core levels in the perfect cells differ by up to 0.04 eV, and mostly by under 0.01, so a shift of under 0.1 eV means little. Searching 47 defects again, with three times the random moves, found a state that was over 0.1 eV lower at 5 of their 154 stable charges (3%), all in oxides.", "notes": ["As's own line isn't given, as this defect is the reference for As's other forms in this crystal.", "In our tests on a few gas molecules, the frozen core of this PAW file for Si made Si 2p shifts about 10% larger than all-electron ΔSCF's in PySCF with bonds to F or Cl, and about 20% with bonds to O."], "lines": [{"line": "N 1s", "atom": "N4", "which": "the N whose bonds the defect changes most, or one of several such, which is on or near a site of its own, 1.8 Å from the nearest part of the defect", "neighbours_in_r²SCAN": "2 Si at 1.76 Å and 1 As at 1.78 Å", "Bader_charge_in_r²SCAN_e": -1.95, "against": "the line of N on the same kind of site in the perfect crystal", "shift_eV": {"r²SCAN": 1.31, "HSE06": 1.34, "PBEsol": 1.24}, "shift_from_the_mean_line_of_all_its_sites_eV": {"r²SCAN": 1.41, "HSE06": 1.44, "PBEsol": 1.34}, "agreement_between_methods": "The three methods agree on the sign. They span 0.10 eV, or 8% of their mean size.", "parts_in_r²SCAN_eV": {"initial_state": 1.57, "screening": -0.26}, "alignment_and_images_included_in_r²SCAN_eV": 0.44, "reference_sites_in_r²SCAN": [{"is_this_atom's": true, "share": 0.75, "neighbours": "3 Si at 1.73 to 1.74 Å", "Bader_charge_e": -2.31, "shift_from_the_mean_eV": 0.1}, {"share": 0.25, "neighbours": "3 Si at 1.73 Å", "Bader_charge_e": -2.31, "shift_from_the_mean_eV": -0.3}]}, {"line": "Si 2p", "atom": "Si6", "which": "of the Si at and around the defect, the one with the largest initial-state shift, which is on or near a site of its own, 2.9 Å from the nearest part of the defect", "neighbours_in_r²SCAN": "4 N at 1.72 to 1.76 Å", "Bader_charge_in_r²SCAN_e": 3.09, "against": "the line of Si in the perfect crystal", "shift_eV": {"r²SCAN": 0.63, "HSE06": 0.64, "PBEsol": 0.61}, "agreement_between_methods": "The three methods agree on the sign. They span 0.03 eV, or 5% of their mean size.", "parts_in_r²SCAN_eV": {"initial_state": 0.64, "screening": -0.01}, "alignment_and_images_included_in_r²SCAN_eV": 0.42, "reference_sites_in_r²SCAN": [{"neighbours": "4 N at 1.73 to 1.74 Å", "Bader_charge_e": 3.08}]}], "structure_in_r²SCAN": {"shape": "One As lies on a 4-fold site of Si, with 4 N at 1.78 Å.", "largest_force_eV_per_Å": 0.04, "triplet_above_the_closed_shell_at_this_structure_and_k_point_eV": 4.33, "nearest_and_most_shifted_atoms": {"columns": "atom, x, y and z (Å from the defect's middle), Bader charge (e), and initial-state shift (eV; N 1s and Si 2p) from its own site in the perfect crystal, or for one of the defect's own atoms from its reference", "rows": ["As1 0.000 0.000 0.000 +2.31 –", "N2 1.410 -1.078 0.000 -1.95 +1.56", "N3 -1.435 -1.052 0.000 -1.98 +1.49", "N4 -0.049 0.970 1.493 -1.95 +1.57", "N5 -0.049 0.970 -1.493 -1.95 +1.57", "Si6 -0.010 -0.022 2.948 +3.09 +0.64", "Si7 -0.010 -0.022 -2.949 +3.09 +0.64", "Si8 3.011 -0.356 -0.001 +3.09 +0.62", "Si9 1.162 -2.819 0.001 +3.09 +0.61", "N10 2.748 1.352 -0.001 -2.31 +0.61", "Si11 -0.224 2.724 -1.460 +3.09 +0.64", "Si12 -0.223 2.725 1.460 +3.09 +0.64", "Si13 -2.244 -1.544 -1.484 +3.09 +0.62", "Si14 -2.244 -1.544 1.485 +3.09 +0.62", "N15 -1.063 3.115 0.000 -2.31 +0.59", "N16 1.370 -1.048 2.889 -2.31 +0.54"]}, "primitive_cell_Å": ["0.0000 0.0000 -2.9061", "3.8027 -6.5865 0.0000", "-7.6055 0.0000 0.0000"], "supercell_matrix": [[0, 2, 1], [0, 1, -1], [-4, -1, 0]], "nearest_image_Å": 13.2}, "run_times": ["r²SCAN relaxation in VASP, with core levels and a triplet's single point (168 atoms): 653 s on 16 vCPUs (AMD EPYC).", "r²SCAN relaxation of the perfect cell in VASP, with core levels and Bader charges (168 atoms): 447 s on 16 vCPUs (AMD EPYC).", "r²SCAN single point in VASP, and its Bader charges in critic2, 2 runs (168 atoms): 202 to 265 s each on 16 vCPUs (AMD EPYC).", "r²SCAN single points without a core hole and with each, in VASP, from a semilocal warm-up, 3 runs (168 atoms): 382 to 802 s each on 16 vCPUs (AMD EPYC, Intel Xeon).", "HSE06 single point without a core hole, in VASP, from a semilocal warm-up, 2 runs (168 atoms): 684 to 1,094 s each on 16 vCPUs (AMD EPYC, Intel Xeon).", "HSE06 single point with a core hole, in VASP, from a semilocal warm-up, 5 runs (168 atoms): 758 to 957 s each on 16 vCPUs (AMD EPYC, Intel Xeon).", "PBEsol single points without a core hole and with each, in VASP, from a semilocal warm-up, 3 runs (168 atoms): 148 to 351 s each on 16 vCPUs (Intel Xeon).", "PBEsol single point without a core hole, in VASP, from a semilocal warm-up (168 atoms): 168 s on 16 vCPUs (AMD EPYC)."]}